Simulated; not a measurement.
{"formula": "Fr2CoSiO4", "space_group": "Cmc2_1", "property": "refractive index and optical absorption", "method": {"name": "r²SCAN+U by independent particles, moved to HSE06's gap, without excitons, local fields, phonons or spin–orbit coupling", "program": "dft", "known_error": "We have no test on magnets, and in our tests on 54 other crystals with direct gaps over 1.2 eV, it missed the refractive index measured below the gap by 3% on average."}, "notes": ["In a magnet one shift for all transitions is crude, and those within an ion's own shell, which colour many such crystals, are missing.", "The onsets share the error of HSE06's gap. In our tests on 44 magnetic insulators of 3d metals, HSE06 missed the measured gap, mostly an edge of absorption, by 0.7 eV on average, and was usually too wide.", "The remaining notes are on the crystal's structure and ground state.", "Nearly all the compounds of Fr from which the hull is built are copies of like elements' compounds, so a missing competing phase is likelier than usual.", "In our tests on oxides, the gap in r²SCAN with a U missed measured ones by 0.5 eV on average, and was about as often too wide as too narrow.", "r²SCAN+U can choose the wrong magnetic order, or give one to a crystal that really has none."], "caution": "Some of these results are doubtful; see the notes after them.", "values": {"refractive_index_at_long_wavelengths": 1.76, "electronic_permittivity": 3.1, "refractive_index_at_589_nm": 1.79, "refractive_index_at_589_nm_by_polarisation": {"along a": 1.79, "along b": 1.78, "along c": 1.79}, "birefringence_at_long_wavelengths": 0.012, "birefringence_at_589_nm": 0.015, "abbe_number": 42, "onset_of_direct_absorption_at_1_per_μm_eV": 4.41, "onset_above_band_gap_eV": 0.56, "onset_of_direct_absorption_at_10_per_μm_eV": 5.14, "direct_absorption_at_589_nm_per_μm": 0, "efficiency_of_an_ideal_solar_cell_0.5_μm_thick_by_direct_absorption_percent": 0.0}, "structure": {"cell": {"a": 5.902, "b": 12.839, "c": 8.259}, "sites": [["Fr", "4a", 0, 0.0779, 0], ["Fr", "4a", 0, 0.406, 0.144], ["Co", "4a", 0, 0.2093, 0.4204], ["Si", "4a", 0, 0.2982, 0.7068], ["O", "4a", 0, 0.173, 0.6597], ["O", "4a", 0, 0.3526, 0.5253], ["O", "8b", 0.2262, 0.3326, 0.8077]], "relaxed_in": "r²SCAN+U (U = 2.3 eV on Co)", "starting_structure": "a guess, made by putting other elements into another crystal's structure, with its cell estimated from like compounds, by learned potentials and a fit to DFT's volumes"}, "ground_state": {"method": "r²SCAN+U", "program": "dft", "energy_above_hull_meV_per_atom": 0, "magnetic_order": "antiferromagnetic"}, "notes_on_the_results": {"notes": ["Every transition is moved up by 0.72 eV, which makes the least direct gap 3.86 eV, as in HSE06. That is also its band gap, to within 0.02 eV.", "The transition across r²SCAN+U's least direct gap is forbidden or nearly so: its Kane energy 2|p|²/m is under 0.01 eV. The first transition at that point whose mean Kane energy is 1 eV or more lies 2.05 eV higher.", "Direct absorption that is under 1 per μm, but can still matter in a thick piece, begins at the least direct gap of 3.86 eV.", "Some polarisation reaches 1 per μm at 4.39 eV, and at 4.49 eV all of them do, a spread of 0.10 eV. By axis, it is first reached at 4.41 eV along a, 4.39 eV along b and 4.49 eV along c.", "Up to 11 eV, the mean ε₂, smoothed by 0.1 eV, has peaks of 0.66 at 5.2 eV, 1.4 at 6.5 eV and 2.5 at 9.6 eV.", "The order of its spins splits polarisations that the given structure makes alike, so the spread of the onsets is unsure, and the birefringence may owe something to that order."]}, "run_times": {"this_property": ["HSE06 single point with band energies (32 atoms, 6 k-points, bands at 1 k-point, spin-polarised): 49 s on 32 vCPUs (Intel Xeon).", "r²SCAN+U single point with independent-particle optics, 2 runs (32 atoms, 96 k-points, spin-polarised): 5.7 min (1 k-point for the optics, 77 empty bands) and 92 min (141 empty bands, k·p interpolation between the k-points) on 16 vCPUs (Intel Xeon).", "Together these used 27 vCPU-hours."]}}